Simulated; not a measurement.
{"formula": "SrAgBiTe3", "space_group": "P2_1/m", "property": "Bader charges", "method": {"name": "r²SCAN+rVV10, with Bader's analysis of the density", "program": "our DFT code", "known_error": "In our tests on over 100 crystals, our DFT code's and VASP's mean charges of an element differed by 0.01 e in the median, and by about 0.3 e at most, in perchlorates, where our DFT code's match a calculation with all the electrons."}, "notes": ["Sites are numbered by element in the order of the structure's list, and are given only where an element's atoms differ by 0.05 e or more.", "A Bader charge is not an oxidation state: in a salt it's usually smaller, and in an alloy it also counts how the atoms share the space.", "Our own script averages the atoms' charges, and gives any maximum of the density on a bond between two like atoms of a non-metal or metalloid to those atoms.", "The values leave out spin–orbit coupling.", "The remaining notes are on the crystal's structure and ground state.", "The ground state's two gaps alone don't show whether spin–orbit coupling has inverted the bands.", "r²SCAN+rVV10 puts Cu's and Ag's filled d levels too high, so such a compound's gap is typically 0.6 to 1.1 eV too narrow, and can close.", "With spin–orbit coupling a gap in r²SCAN+rVV10 is usually too narrow, unless the bands are inverted, so it needn't be nearer the real one than the gap without."], "values": {"mean_charges_e": {"Ag": 0.04, "Sr": 1.48, "Bi": 0.9, "Te": -0.81}, "charges_of_unlike_sites_e": {"Te1": -0.87, "Te2": -0.82, "Te3": -0.73}, "mean_basin_volumes_Å3": {"Ag": 21.4, "Sr": 20.8, "Bi": 25.6, "Te": 42.1}}, "structure": {"cell": {"a": 9.059, "b": 4.463, "c": 9.834, "beta": 102.56}, "sites": [["Ag", "2e", 0.0741, 0.25, 0.0784], ["Sr", "2e", 0.1816, 0.25, 0.7528], ["Bi", "2e", 0.6704, 0.25, 0.6556], ["Te", "2e", 0.0989, 0.25, 0.3799], ["Te", "2e", 0.5717, 0.25, 0.3347], ["Te", "2e", 0.7482, 0.25, 0.9849]], "relaxed_in": "r²SCAN+rVV10", "starting_structure": "a calculated one from the Alexandria database"}, "ground_state": {"method": "r²SCAN+rVV10", "program": "our DFT code", "energy_above_hull_meV_per_atom": 30, "magnetic_order": "none"}, "run_times": {"this_property": ["Our DFT code, r²SCAN+rVV10 single point with Bader charges (12 atoms, 100 k-points): 16 s on 16 vCPUs (AMD EPYC)."]}}